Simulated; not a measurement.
{"formula": "TaNiRhCu", "space_group": "I-4m2", "property": "optical response and colour of a metal", "method": {"name": "r²SCAN", "program": "dft", "known_error": "In our tests on 21 metals, its reflectance near 633 nm missed the measured one by 4 percentage points in the median, but by 19 to 28 in copper, TiN and AuAl₂, and in an earlier test by 38 in VN."}, "notes": ["The spectrum is that of independent particles, without local fields or spin–orbit coupling. The free electrons' damping isn't calculated, but taken as 0.1 eV. The transitions between bands are smeared by 0.1 eV, and their lifetimes, which would smooth peaks and dips, are left out.", "A reflectance is a flat surface's at normal incidence, and the colour is that of its mirror reflection in daylight. They and ε are means over polarisations. The film is free-standing and has that mean ε, and the sunlight is AM1.5G. The sphere is far smaller than the wavelength, and a value for a range is a mean over photon energy. The dip is the lowest clear local minimum from 390 to 750 nm, and its place is only rough.", "r²SCAN puts the filled d bands of Cu too high, so any transitions from them begin too low, in a true metal by some tenths of an eV.", "The lowest plasmon is taken as the first energy at which ε₁ rises through zero with an ε₂ under 2, or under 5 if that zero is sharp. The strongest peak of energy loss can lie far higher. Over 8 eV ε₁ often grazes zero, so the plasmon can be many eV wide, and another zero could have counted. Its energy hasn't been tested against measurement."], "values": {"unscreened_plasma_energy_of_free_electrons_eV": 4.78, "least_unscreened_plasma_energy_over_polarisations_eV": 4.12, "polarisation_of_plasmon_and_onset": "along c", "lowest_plasmon_eV": 10.93, "interband_onset_eV": null, "reflectance_percent": {"450 nm": 55, "550 nm": 56, "633 nm": 53, "650 nm": 52}, "permittivity_at_633_nm": {"ε1": 12, "ε2": 25}, "dip_in_reflectance": {"wavelength_nm": 410, "reflectance_percent": 49}, "interband_ε2": {"0.5 eV": 5.9, "0.75 eV": 7.6, "1 eV": 21, "1.25 eV": 36, "1.5 eV": 28, "2 eV": 26, "3 eV": 18, "5 eV": 11}, "colour_CIELAB": {"L*": 79, "a*": -2, "b*": 1, "C*": 2}, "sunlight_absorbed_by_an_opaque_piece_percent": 44, "daylight_through_a_10_nm_film_percent": 16, "width_of_hyperbolic_range_eV": 0.03, "absorption_of_a_small_sphere_in_water_um2_per_um3": {"400 to 700 nm": 10, "700 to 1350 nm": 3.9}, "mean_interband_ε2_from_800_to_2500_nm": 21}, "structure": {"cell": {"a": 3.812, "c": 7.296}, "sites": [["Ta", "2a", 0, 0, 0], ["Ni", "2c", 0, 0.5, 0.25], ["Rh", "2d", 0, 0.5, 0.75], ["Cu", "2b", 0, 0, 0.5]], "relaxed_in": "r²SCAN", "starting_structure": "a calculated one from the Alexandria database"}, "ground_state": {"method": "r²SCAN", "program": "dft", "energy_above_hull_meV_per_atom": 4, "magnetic_order": "none"}, "notes_on_the_results": {"notes": ["The free electrons' plasma energy is 4.78 eV (4.1 across c and 5.9 along c). The plasmon is given for light polarised along c, where the crystal conducts best. That polarisation's ε₁ first rises through zero at 0.92 eV, but with an ε₂ of 22 that is too damped to count as a plasmon. The lowest zero that is sharp, or has little loss, is the plasmon at 10.93 eV.", "Up to 8 eV, the mean ε₂ of the transitions between bands has local peaks of 35 at 1.3 eV, 29 at 2.1 eV and 23 at 4.1 eV. For light polarised along c, the ε₂ of the transitions between bands is already over 1 at 0.3 eV, the lowest energy that is looked at, so no onset is given. A clear window, in which it stays under 1 just above the plasmon, is looked for only where the plasmon lies under 5 eV.", "At 633 nm, depending on the polarisation, it reflects 54% across c and 51% along c, a contrast of 3 points.", "The absorption of a small sphere of it in water has no strong, clear peak between 0.5 and 5 eV, but rises to 45 μm² per μm³ by 5 eV. The sphere's plasmon needs ε₁ near −3.5 and a small ε₂.", "From 3.60 eV to 3.93 eV, ε₁ is negative for one polarisation and positive for another, and that is the widest of several such stretches. But to count as hyperbolic it has to be larger in size than ε₂ in both, and no such range is 0.05 eV wide. Within that stretch it comes nearest at 3.76 eV, where ε is −1.7 + 19i across c and 3.4 + 19i along c."]}, "run_times": {"this_property": ["r²SCAN single point with independent-particle optics (4 atoms, 1,024 k-points, 67 bands, k·p interpolation between the k-points): 47 s on 4 vCPUs (AMD EPYC)."]}}